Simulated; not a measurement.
{"formula": "MoO(PO4)", "space_group": "P4/n", "property": "surface energy and band edges", "of": {"face": "(0 0 1)", "termination": "O, with Mo at 1.68 Å and 4 O at 2.08 Å beneath it as cut"}, "method": {"name": "r²SCAN+U+rVV10 (U = 2.7 eV on Mo) on a slab, with HSE06 for the band edges that are marked so", "program": "dft", "known_error": "Magnets with a gap are untested, and on ten faces of other crystals ionisation energies were on average 0.8 eV too low in r²SCAN and 0.4 eV off in HSE06, and up to 1.7 and 1.1 too low. No slab in those tests had a U."}, "notes": ["The slab was started in the crystal's magnetic order, and no other was tried at the face.", "The moments are sizes, for each element's outermost atoms, however deep those lie. Each is within a sphere whose radius is about 0.4 of its atom's shortest bond, so a change in that bond at the face changes the value by that alone.", "The cut isn't flat, but goes round some atoms.", "The cut breaks no bond between nearest neighbours.", "In the slab's middle, the orbitals that have a U started from the crystal's own filling. Near its faces they went on from a thinner slab's, which had started from that too. The free atoms were slightly shaken. The outer ions' other fillings weren't searched, and one may lie lower.", "The slab is bare and stoichiometric. A learned potential (PET-OMat) chose its cut and starting positions, from which r²SCAN+U+rVV10 relaxed it, with its middle held. A reconstruction may have been missed.", "The remaining notes are on the crystal's structure and ground state.", "r²SCAN+U+rVV10 can choose the wrong magnetic order, or give one to a crystal that really has none.", "A U can give moments to a compound with one d electron that really has none, as it does the metal SrVO₃, and VO₂, whose ions really pair."], "caution": "Some of these results are doubtful; see the notes after them.", "values": {"surface_energy_J_per_m2": 0.36, "ionisation_energy_eV": 7.31, "electron_affinity_eV": 5.26, "ionisation_energy_hse06_eV": 7.52, "electron_affinity_hse06_eV": 4.93, "gap_at_face_eV": 2.05, "tensile_surface_stress_averaged_over_directions_N_per_m": 1.1, "outer_atoms_move_out_from_slab_middle_A": {"O": 0.1}, "moment_within_spheres_of_topmost_atoms_μB": {"Mo": 0.41}, "their_moment_within_spheres_in_the_crystal_μB": {"Mo": 0.43}}, "structure": {"origin_choice": 2, "cell": {"a": 6.181, "c": 4.162}, "sites": [["Mo", "2c", 0.25, 0.25, 0.3081], ["P", "2a", 0.25, 0.75, 0], ["O", "2c", 0.25, 0.25, 0.7127], ["O", "8g", 0.0578, 0.6863, 0.788]], "relaxed_in": "r²SCAN+U+rVV10 (U = 2.7 eV on Mo)", "starting_structure": "a calculated one from the Materials Project", "slab": {"atoms": 70, "thickness_A": 20.8, "surface_cell": {"a": 6.18, "b": 6.18, "gamma": 90.0}}}, "ground_state": {"method": "r²SCAN+U+rVV10", "program": "dft", "energy_above_hull_meV_per_atom": 0, "magnetic_order": "ferromagnetic", "kind_of_order_is_decided_in_this_method": false}, "notes_on_the_results": {"notes": ["In HSE06 the crystal and the slab may have their open shells in different states, so its band edges are less sure.", "The remaining notes are on the crystal's structure and ground state.", "The magnetic order is undecided, since the lowest states are too close to rank with confidence.", "The gap depends on the order: in r²SCAN+U+rVV10 and on the same k-points, another state, with opposed spins and no net moment, has a gap that is 0.25 eV wider.", "The gap in r²SCAN+U+rVV10 may be too narrow, but a U on Mo or W can also open a gap in a crystal that is really a metal."]}, "run_times": {"this_property": ["The learned potential PET-OMat, first guess at the structure, which DFT may not use (14 atoms): 13 s on 4 vCPUs (AMD EPYC).", "The learned potential PET-OMat, screening and relaxations of candidate slabs, 2 runs: 3.6 min (at most 200 atoms, 1 face) and 10 min (at most 96 atoms, 13 faces) on 16 vCPUs (AMD EPYC).", "r²SCAN+U+rVV10 relaxation in a fixed cell, 3 runs (spin-polarised): from 21 s (14 atoms, 96 k-points, 6 steps) to 1.9 min (70 atoms, 9 k-points, cell with vacuum, 7 steps) on 16 vCPUs (AMD EPYC), summing to 3.5 min.", "r²SCAN+U+rVV10 single point (14 atoms, 96 k-points, spin-polarised): 12 s on 4 vCPUs (AMD EPYC).", "r²SCAN+U+rVV10 single point, 3 runs (spin-polarised, cell with vacuum): from 24 s (42 atoms, 4 k-points) to 1.7 min (70 atoms, 16 k-points) on 16 vCPUs (AMD EPYC), summing to 3.0 min.", "r²SCAN+U+rVV10 single point with band energies (70 atoms, 16 k-points, bands at 20 k-points, spin-polarised, cell with vacuum): 2.6 min on 16 vCPUs (AMD EPYC).", "r²SCAN+U+rVV10 single point with band energies (14 atoms, 54 k-points, bands at 1 k-point, spin-polarised): 8 s on 4 vCPUs (AMD EPYC).", "HSE06 single point with band energies (14 atoms, 54 k-points, bands at 4 k-points, spin-polarised): 22 s on 16 vCPUs (AMD EPYC).", "HSE06 single point (42 atoms, 4 k-points, spin-polarised, cell with vacuum): 15 min on 16 vCPUs (AMD EPYC).", "Together these used 10 vCPU-hours."]}}